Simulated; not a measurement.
{"formula": "HgTe", "space_group": "Fm-3m", "property": "Bader charges", "method": {"name": "r²SCAN+rVV10, with Bader's analysis of the density", "program": "our DFT code", "known_error": "In our tests on over 100 crystals, our DFT code's and VASP's mean charges of an element differed by 0.01 e in the median, and by about 0.3 e at most, in perchlorates, where our DFT code's match a calculation with all the electrons."}, "notes": ["A Bader charge is not an oxidation state: in a salt it's usually smaller, and in an alloy it also counts how the atoms share the space.", "Our own script averages the atoms' charges, and gives any maximum of the density on a bond between two like atoms of a non-metal or metalloid to those atoms.", "Electrons between the atoms, as in an electride, count as an atom's unless the density has a maximum there.", "The values leave out spin–orbit coupling.", "The remaining notes are on the crystal's structure and ground state.", "A real form can lie above another if it is made at high pressure or temperature. DFT can also misrank two forms, as r²SCAN puts rutile above anatase, and hcp Co above bcc."], "values": {"mean_charges_e": {"Hg": 0.15, "Te": -0.15}, "mean_basin_volumes_Å3": {"Hg": 24.3, "Te": 30.9}}, "structure": {"cell": {"a": 6.045}, "sites": [["Hg", "4a", 0, 0, 0], ["Te", "4b", 0.5, 0.5, 0.5]], "relaxed_in": "r²SCAN+rVV10", "starting_structure": "a calculated one from the Materials Project"}, "ground_state": {"method": "r²SCAN+rVV10", "program": "our DFT code", "energy_above_hull_meV_per_atom": 94, "magnetic_order": "none"}, "notes_on_the_results": {"notes": ["The remaining notes are on the crystal's structure and ground state.", "The crystal lies 94 meV per atom above another structure of this formula, a measured one (COD 1537778) in space group F-43m."]}, "run_times": {"this_property": ["Our DFT code, r²SCAN+rVV10 single point with Bader charges (2 atoms, 16×16×16 k-mesh): 9 s on 4 vCPUs (Intel Xeon)."]}}